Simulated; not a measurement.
{"formula": "Ba2AlSnTe5", "space_group": "Cmc2_1", "property": "electric field gradients and quadrupole couplings", "method": {"name": "r²SCAN+rVV10", "program": "dft", "known_error": "In our tests on 74 crystals, 83 quadrupole couplings of various elements lay typically 10% from the measured ones, and within 25% four times in five, though small ones can be far off."}, "notes": ["The gradients are for atoms at rest. Vzz is the tensor's principal value of largest size. A coupling is the size of eQVzz/h, for the isotope's tabulated quadrupole moment Q (Stone, IAEA, INDC(NDS)-0833, 2021). A site's number counts its element's sites in the structure's order.", "Spin–orbit coupling is left out, which can move the gradients at and beside Sn and Te. In our tests it moved some heavy elements' by next to nothing, and Bi's in Bi₂Se₃ by over half."], "caution": "Some of these results are doubtful; see the notes after them.", "structure": {"cell": {"a": 4.519, "b": 20.685, "c": 13.567}, "sites": [["Ba", "4a", 0, 0.1114, 0], ["Ba", "4a", 0, 0.1232, 0.3781], ["Al", "4a", 0, 0.4311, 0.2409], ["Sn", "4a", 0, 0.2194, 0.6578], ["Te", "4a", 0, 0.0504, 0.6347], ["Te", "4a", 0, 0.2798, 0.0102], ["Te", "4a", 0, 0.3102, 0.3109], ["Te", "4a", 0, 0.3567, 0.6866], ["Te", "4a", 0, 0.498, 0.4019]], "relaxed_in": "r²SCAN+rVV10", "starting_structure": "a calculated one from the Alexandria database"}, "values": {"sites": {"Ba1": {"Vzz_1e21_V_per_m2": -5.51, "asymmetry": 0.99, "isotope": "137Ba", "quadrupole_coupling_size_MHz": 31.4, "highest_NQR_line_MHz": 18.1}, "Ba2": {"Vzz_1e21_V_per_m2": -4.26, "asymmetry": 0.71, "isotope": "137Ba", "quadrupole_coupling_size_MHz": 24.3, "highest_NQR_line_MHz": 13.1}, "Al": {"Vzz_1e21_V_per_m2": -1.03, "asymmetry": 0.6, "Vzz_axis": "towards a neighbouring Te", "isotope": "27Al", "quadrupole_coupling_size_MHz": 3.64, "highest_NQR_line_MHz": 1.03}, "Sn": {"Vzz_1e21_V_per_m2": -4.6, "asymmetry": 0.21}, "Te1": {"Vzz_1e21_V_per_m2": 28.0, "asymmetry": 0.61}, "Te2": {"Vzz_1e21_V_per_m2": -32.3, "asymmetry": 0.59}, "Te3": {"Vzz_1e21_V_per_m2": -13.3, "asymmetry": 0.94}, "Te4": {"Vzz_1e21_V_per_m2": 38.6, "asymmetry": 0.17}, "Te5": {"Vzz_1e21_V_per_m2": 25.1, "asymmetry": 0.11}}}, "ground_state": {"method": "r²SCAN+rVV10", "program": "dft", "energy_above_hull_meV_per_atom": 36, "magnetic_order": "none"}, "notes_on_the_results": {"notes": ["By Löwdin's projections, Al's p orbital along the axis of Vzz holds 0.62 electrons, and the two across it 0.60 each on average. These counts move charge from anions to cations, so they compare only between sites with like neighbours, and to about 0.03 electron. In our tests an imbalance of under 0.2 electron followed the gradient poorly.", "At Ba1, Ba2, Sn, Te1, Te2, Te3, Te4 and Te5, a coarser mesh of k-points may change the gradient by up to a quarter, or by 0.04 × 10²¹ V/m² where it is small.", "Where the asymmetry is near 1, Vzz's sign and axis say little."]}, "run_times": {"this_property": ["r²SCAN+rVV10 single point with electric field gradients, 2 runs (18 atoms): 35 s (144 k-points) and 2.0 min (360 k-points) on 16 vCPUs (Intel Xeon).", "r²SCAN+rVV10 single point (18 atoms, 144 k-points): 71 s on 16 vCPUs (Intel Xeon).", "Together these used 60 vCPU-minutes."]}}